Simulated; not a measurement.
{"formula": "K5AuP2", "space_group": "P6_3/mmc", "property": "surface energy and band edges", "of": {"face": "(1 0 -1 1)", "termination": "K, with K at 0.16 Å, K at 0.30 Å and KP at 0.95 Å beneath it as cut"}, "method": {"name": "r²SCAN+rVV10 on a slab, with HSE06 for the band edges that are marked so", "program": "dft", "known_error": "In our tests on ten faces, ionisation energies were on average 0.4 eV off in HSE06 and 0.8 in r²SCAN, and up to 1.1 and 1.7 too low (MgO), and seven faces' affinities 0.3 and 0.4 eV off on average, and up to 0.9 and 1.2; the surface energy is untested."}, "notes": ["The band edges given are the crystal's own.", "The surface stress is rough: in our test on one face of a metal, it went from 0.8 to 1.9 N/m with the mesh and the thickness.", "The slab is bare and stoichiometric. A learned potential (PET-OMat) chose its cut and starting positions, from which r²SCAN+rVV10 relaxed it, with its middle held. A reconstruction may have been missed.", "The values leave out spin–orbit coupling."], "caution": "Some of these results are doubtful; see the notes after them.", "structure": {"cell": {"a": 5.597, "c": 18.645}, "sites": [["K", "2c", "1/3", "2/3", 0.25], ["K", "4e", 0, 0, 0.1466], ["K", "4f", "1/3", "2/3", 0.049], ["Au", "2d", "1/3", "2/3", 0.75], ["P", "4f", "1/3", "2/3", 0.6221]], "relaxed_in": "r²SCAN+rVV10", "starting_structure": "a measured one from the Crystallography Open Database", "slab": {"atoms": 80, "thickness_A": 23.5, "surface_cell": {"a": 5.6, "b": 19.47, "gamma": 81.7}}}, "values": {"surface_energy_J_per_m2": 0.37, "ionisation_energy_eV": 1.99, "electron_affinity_eV": 1.14, "ionisation_energy_hse06_eV": 1.97, "electron_affinity_hse06_eV": 0.74, "work_function_eV": 1.84, "gap_at_face_eV": 0.0, "tensile_surface_stress_averaged_over_directions_N_per_m": 0.3, "outer_atoms_move_out_from_slab_middle_A": {"K": 0.12}}, "ground_state": {"method": "r²SCAN+rVV10", "program": "dft", "energy_above_hull_meV_per_atom": 0, "magnetic_order": "none"}, "notes_on_the_results": {"notes": ["Those differ slightly, which adds to the error of any difference between the runs, and can by itself fail a check.", "Relaxing moves K atoms by up to 1.1 Å, so the values are of a face that has rearranged, and may no longer end as it was cut.", "The face has states of its own at the Fermi level. Moments or a larger reconstruction could open a gap and lower the energy.", "HSE06 was run on a mesh that is coarse for a slab with no gap, so its band edges are less sure.", "The cut breaks 9.3 K–K (3.75 to 3.76 Å), 9.3 K–P (3.26 to 3.51 Å) and 1.9 K–Au (3.23 Å) bonds per nm², besides 8.3 K–K (3.71 Å) contacts, for the two new faces together.", "The remaining notes are on the crystal's structure and ground state.", "At its size, the gap in r²SCAN+rVV10 is typically 20 to 40% too narrow, by our tests, and can be under half the real one."]}, "run_times": {"this_property": ["The learned potential PET-OMat, first guess at the structure, which DFT may not use (16 atoms): 9 s on 4 vCPUs (AMD EPYC).", "The learned potential PET-OMat, screening and relaxations of candidate slabs, 4 runs: from 94 s (at most 128 atoms, 1 face) to 10 min (at most 128 atoms, 13 faces) on 16 vCPUs (AMD EPYC), summing to 17 min.", "r²SCAN+rVV10 relaxation in a fixed cell, 7 runs (cell with vacuum): from 10 s (32 atoms, 16 k-points, 2 steps) to 2.8 min (80 atoms, 14 k-points, 5 steps) on 16 vCPUs (AMD EPYC), summing to 8.8 min.", "r²SCAN+rVV10 single point, 4 runs (16 atoms): from 10 s (9 k-points, cell with vacuum) to 29 s (84 k-points) on 4 vCPUs (AMD EPYC), summing to 66 s.", "r²SCAN+rVV10 single point, 5 runs: from 13 s (48 atoms, 3 k-points, cell with vacuum) to 1.8 min (80 atoms, 12 k-points, cell with vacuum) on 16 vCPUs (AMD EPYC), summing to 4.3 min.", "r²SCAN+rVV10 single point with band energies, 2 runs (cell with vacuum): 22 s (32 atoms, 36 k-points, bands at 12 k-points) and 2.8 min (80 atoms, 12 k-points, bands at 13 k-points) on 16 vCPUs (AMD EPYC).", "r²SCAN+rVV10 single point with band energies, 2 runs (16 atoms, bands at 1 k-point): 11 s (50 k-points) and 11 s (54 k-points) on 4 vCPUs (AMD EPYC).", "HSE06 single point with band energies (16 atoms, 50 k-points, bands at 1 k-point): 24 s on 32 vCPUs (AMD EPYC).", "HSE06 single point, 3 runs (cell with vacuum): from 15 s (16 atoms, 9 k-points) to 8.5 min (48 atoms, 8 k-points) on 16 vCPUs (AMD EPYC), summing to 11 min.", "r²SCAN+rVV10 single point, 2 runs (48 atoms, cell with vacuum): 2.2 min (8 k-points) and 4.6 min (30 k-points) on 16 vCPUs (AMD EPYC).", "r²SCAN+rVV10 single point (80 atoms, 30 k-points, cell with vacuum): 6.2 min on 32 vCPUs (AMD EPYC).", "r²SCAN+rVV10 single point with band energies (80 atoms, 30 k-points, bands at 12 k-points, cell with vacuum): 9.4 min on 32 vCPUs (AMD EPYC).", "Together these used 22 vCPU-hours.", "These runs were for 3 cuts of its faces together."]}}